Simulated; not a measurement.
{"formula": "Ni3Si", "space_group": "Pm-3m", "property": "relaxed structure and ground state", "method": {"name": "vdW-DF-cx", "program": "VASP 6.6.1", "in_general": "The crystal is relaxed with density functional theory in VASP, a plane-wave PAW code, using vdW-DF-cx, a nonlocal van der Waals functional, with spin. DFT starts from a learned potential's guess (PET-MAD or PET-OMat) where that lies near the starting structure, and from the starting structure too where the guess goes far. A few collinear magnetic orders are tried wherever a moment survives, and the relaxation keeps the starting symmetry unless such an order lowers it. All this is at 0 K, for perfectly ordered crystals, without zero-point energy, spin–orbit coupling or a Hubbard U. VASP gives the energies, forces and stresses, and our own optimiser moves the atoms and the cell, with the stress corrected for the finite cutoff."}, "structure": {"cell": {"a": 3.472}, "sites": [["Ni", "3c", 0, 0.5, 0.5], ["Si", "1a", 0, 0, 0]], "relaxed_in": "vdW-DF-cx", "starting_structure": "a calculated one from the Materials Project", "before_relaxation": {"space_group": "Pm-3m", "cell": {"a": 3.464}, "sites": [["Ni", "3c", 0, 0.5, 0.5], ["Si", "1a", 0, 0, 0]]}}, "values": {"volume_Å3_per_atom": 10.46, "density_g_per_cm3": 8.1, "formation_energy_eV_per_atom": -0.493, "band_gap_eV": 0.0, "magnetic_order": "none"}, "notes_on_the_results": {"notes": ["Relaxed Ni₃Si: space group Pm-3m, 4 atoms in the primitive cell, 10.46 Å³ per atom, 8.10 g/cm³", "Neighbours: Ni has 8 Ni at 2.46 Å and 4 Si at 2.46 Å [cuboctahedron]. Si has 12 Ni at 2.46 Å [cuboctahedron]. The shortest Si–Si distance is 3.47 Å.", "Formation energy: −0.493 eV per atom, from ferromagnetic fcc Ni (space group Fm-3m) and Si (space group Fd-3m).", "Magnetism: no moments. No lower state came from starting with parallel spins.", "Band gap (vdW-DF-cx): none, so it is a metal. The density of states at the Fermi level, averaged over about 0.1 eV, is 0.49 per eV per atom."]}, "run_times": {"this_calculation": ["VASP, vdW-DF-cx single point, 4 runs (4 atoms, light settings): from 20 s (108 k-points, spin-polarised) to 30 s (9×9×9 k-mesh, spin-polarised) on 16 vCPUs, summing to 99 s.", "The learned potential PET-OMat, finite-difference Hessian to precondition DFT's relaxation, 2 runs (4 atoms): 5 to 6 s each on 4 vCPUs (AMD EPYC).", "VASP, vdW-DF-cx relaxation, 2 runs (4 atoms, 3 steps): 52 s (500 k-points) and 1.9 min (2,916 k-points) on 16 vCPUs.", "VASP, vdW-DF-cx single point with band energies (4 atoms, 11×11×11 k-mesh, bands at 118 k-points): 35 s on 16 vCPUs (Intel Xeon).", "Together these used 80 vCPU-minutes."]}}